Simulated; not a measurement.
{"formula": "CsBi3Se5", "space_group": "Pnma", "property": "relaxed structure and ground state", "method": {"name": "AM05", "program": "VASP 6.6.1", "in_general": "The crystal is relaxed with density functional theory in VASP, a plane-wave PAW code, using AM05, a GGA functional, with spin. DFT starts from a learned potential's guess (PET-MAD or PET-OMat) where that lies near the starting structure, and from the starting structure too where the guess goes far. A few collinear magnetic orders are tried wherever a moment survives, and the relaxation keeps the starting symmetry unless such an order lowers it. All this is at 0 K, for perfectly ordered crystals, without zero-point energy, spin–orbit coupling, a Hubbard U or long-range dispersion forces. VASP gives the energies, forces and stresses, and our own optimiser moves the atoms and the cell, with the stress corrected for the finite cutoff.", "caveats": ["Spin–orbit coupling, which is left out, may narrow or close this gap. In our tests on 266 insulators with bismuth, pooled over methods from PBE and r²SCAN to hybrids and G₀W₀, it took 0.45 eV off the gap in the median, and up to 1.7."]}, "structure": {"cell": {"a": 23.003, "b": 4.169, "c": 12.408}, "sites": [["Cs", "4c", 0.2136, 0.25, 0.0086], ["Bi", "4c", 0.0233, 0.25, 0.1358], ["Bi", "4c", 0.12, 0.25, 0.695], ["Bi", "4c", 0.4278, 0.25, 0.907], ["Se", "4c", 0.0622, 0.25, 0.9159], ["Se", "4c", 0.1517, 0.25, 0.4726], ["Se", "4c", 0.3052, 0.25, 0.2493], ["Se", "4c", 0.3916, 0.25, 0.6935], ["Se", "4c", 0.4804, 0.25, 0.1392]], "relaxed_in": "AM05", "starting_structure": "a measured one from the Crystallography Open Database", "before_relaxation": {"space_group": "Pnma", "cell": {"a": 22.74, "b": 4.171, "c": 12.472}, "sites": [["Cs", "4c", 0.212, 0.25, 0.0115], ["Bi", "4c", 0.0238, 0.25, 0.1366], ["Bi", "4c", 0.1237, 0.25, 0.6937], ["Bi", "4c", 0.4255, 0.25, 0.9062], ["Se", "4c", 0.0633, 0.25, 0.9154], ["Se", "4c", 0.1561, 0.25, 0.4714], ["Se", "4c", 0.3011, 0.25, 0.2526], ["Se", "4c", 0.388, 0.25, 0.6942], ["Se", "4c", 0.4808, 0.25, 0.139]]}}, "values": {"volume_Å3_per_atom": 33.05, "density_g_per_cm3": 6.45, "formation_energy_eV_per_atom": -0.58, "band_gap_eV": 0.97, "least_direct_gap_eV": 1.08, "magnetic_order": "none"}, "measured": ["Measured at an unlisted temperature: a = 22.740 Å, b = 4.171 Å and c = 12.472 Å (Kim et al., Chemical Communications, 2006; COD 7100873). The relaxed volume is 0.6% larger. In the measured cell, the relaxed fractional coordinates put every atom within 0.11 Å of its measured place."], "notes_on_the_results": {"notes": ["Relaxed CsBi₃Se₅: space group Pnma, 36 atoms in the primitive cell, 33.05 Å³ per atom, 6.45 g/cm³", "Neighbours: Cs has 8 Se at 3.66 to 3.93 Å. Bi1 and Bi3 have 6 Se at 2.78 to 3.12 Å [BiSe₆ octahedron, uneven bonds, angles 84 to 95°]. Bi2 has 6 Se at 2.79 to 3.19 Å [BiSe₆ octahedron, uneven bonds, angles 82 to 97°]. Se1 has 4 Bi (1 at 2.87, 2 at 2.94 and 1 at 3.05 Å) and 1 Cs at 3.67 Å. Se2 and Se4 have 3 Bi at 2.78 to 2.95 Å and 2 Cs at 3.76 to 3.93 Å. Se3 has 2 Bi at 2.79 Å (97° apart) and 3 Cs (1 at 3.66 and 2 at 3.86 Å). Se5 has 6 Bi at 2.96 to 3.19 Å.", "Formation energy: −0.580 eV per atom, from bcc Cs (space group Im-3m), rhombohedral Bi (space group R-3m) and trigonal Se (space group P3_121).", "Magnetism: no moments survive from a start with parallel spins.", "Band gap (AM05): 0.97 eV, indirect, from a point near k = (0.08, 0.13, 0.28) to the zone-boundary point k = (0, 0, 0.5). At their nearest, the two edges' k-points lie 0.23 Å⁻¹ apart. The least direct gap is 1.08 eV, at a point near k = (0, 0, 0.46). Spin–orbit coupling, which is left out, may narrow or close this gap. In our tests on 266 insulators with bismuth, pooled over methods from PBE and r²SCAN to hybrids and G₀W₀, it took 0.45 eV off the gap in the median, and up to 1.7. Here k is in the reciprocal axes of the conventional cell."]}, "run_times": {"this_calculation": ["The learned potential PET-MAD, first guess at the structure, which DFT may not use (36 atoms): 13 s on 4 vCPUs (AMD EPYC).", "VASP, AM05 single point, 2 runs (36 atoms): 17 min (20 k-points) and 90 min (6 k-points, spin-polarised, light settings) on 32 vCPUs (AMD EPYC).", "The learned potential PET-OMat, finite-difference Hessian to precondition DFT's relaxation (36 atoms): 13 s on 4 vCPUs (AMD EPYC).", "VASP, AM05 relaxation (36 atoms, 6 k-points, 4 steps): 26 min on 32 vCPUs (AMD EPYC).", "VASP, AM05 single point with band energies (36 atoms, 20 k-points, bands at 134 k-points): 53 min on 32 vCPUs (AMD EPYC).", "Together these used 100 vCPU-hours."]}}